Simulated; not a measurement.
{"formula": "HfAu4Al3", "space_group": "R-3m", "property": "relaxed structure and formation energy", "method": {"name": "r²SCAN", "program": "our DFT code", "known_error": "On alloys and other crystals with few anions or none in our tests, it missed measured formation enthalpies by 0.05 eV per atom and volumes by 1.5% on average. Its competing phases and elements may have used any of our builds. Put on one zero, their energies agreed within 0.13 meV per atom in nine of ten, but about one magnetic run in fifty ended in another state."}, "notes": ["A learned potential took the relaxation's first steps, and DFT finished it. No distortion of lower symmetry was looked for, except any that an order of spins or orbitals brings, so the crystal may be unstable against one.", "The values with spin–orbit coupling rest on a further run, with no atom moved. All the others leave it out. In our tests on six compounds, our DFT code and VASP differed by 0.01 eV per atom on average in the coupling's effect on the formation energy.", "The hull is built from a list of measured and predicted phases of these elements, in the same method. Most of those were relaxed by a learned potential and then loosely by DFT, which in a few left the potential's cell as it was.", "In our tests the cohesive energies of 22 transition metals missed by 0.4 eV per atom on average, and a compound carries its elements' errors in proportion.", "The states at the Fermi level are averaged over about 0.1 eV.", "A label such as Au1 counts that element's sites, in the structure's order.", "The formation energy is relative to hcp Hf, fcc Au and fcc Al.", "Our list of phases has no other structure of this formula, so none was compared."], "structure": {"cell": {"a": 4.396, "c": 24.408}, "sites": [["Hf", "3a", 0, 0, 0], ["Au", "6c", 0, 0, 0.129], ["Au", "6c", 0, 0, 0.3891], ["Al", "3b", 0, 0, 0.5], ["Al", "6c", 0, 0, 0.2535]], "relaxed_in": "r²SCAN", "before_relaxation": {"source": "a calculated one from the Alexandria database", "space_group": "C2/m", "cell": {"a": 7.726, "b": 4.419, "c": 8.612, "beta": 108.31}, "sites": [["Hf", "2a", 0, 0, 0], ["Au", "4i", 0.1309, 0, 0.3861], ["Au", "4i", 0.3895, 0, 0.1649], ["Al", "2d", 0, 0.5, 0.5], ["Al", "4i", 0.2549, 0, 0.7678]]}}, "values": {"formation_energy_eV_per_atom": -0.415, "energy_above_hull_meV_per_atom": 95, "cohesive_energy_eV_per_atom": 4.27, "band_gap_eV": 0.0, "states_at_fermi_level_per_eV_per_atom": 0.27, "unenhanced_sommerfeld_coefficient_mJ_per_K2_per_mol_of_atoms": 0.65, "density_g_per_cm3": 12.77, "volume_Å3_per_atom": 17.02, "magnetic_order": "none", "formation_energy_with_spin_orbit_eV_per_atom": -0.443, "band_gap_with_spin_orbit_eV": 0.0, "states_at_fermi_level_with_spin_orbit_per_eV_per_atom": 0.29, "dimensions_of_bonding": 3, "is_polar": false, "nearest_neighbours_Å": {"Au–Al": 2.61, "Hf–Au": 2.88}, "neighbours": {"Hf": "8 Au (6 at 2.88 and 2 at 3.15 Å) and 6 Al at 3.20 Å", "Au1": "7 Al (3 at 2.70, 3 at 2.81 and 1 at 3.04 Å), 6 Au (3 at 3.10 and 3 at 3.13 Å) and 1 Hf at 3.15 Å", "Au2": "5 Al (3 at 2.61, 1 at 2.71 and 1 at 3.31 Å), 3 Hf at 2.88 Å and 3 Au at 3.10 Å", "Al1": "8 Au (6 at 2.70 and 2 at 2.71 Å) [cube]", "Al2": "8 Au at 2.61 to 3.31 Å, 3 Hf at 3.20 Å and 3 Al at 3.31 Å"}, "lowest_mixture_of_other_formulas": [{"formula": "AuAl2", "space_group": "Fm-3m", "share_of_atoms": 0.562, "formation_energy_eV_per_atom": -0.483, "structure_is_from": "the Materials Project"}, {"formula": "HfAu3", "space_group": "Pmmn", "share_of_atoms": 0.25, "formation_energy_eV_per_atom": -0.505, "structure_is_from": "the Materials Project"}, {"formula": "HfAu2", "space_group": "I4/mmm", "share_of_atoms": 0.188, "formation_energy_eV_per_atom": -0.596, "structure_is_from": "the Materials Project"}], "energy_above_that_mixture_meV_per_atom": 95}, "notes_on_the_results": {"notes": ["The crystal's relaxation began in space group C2/m with 8 atoms in the primitive cell, and ended within 0.03 Å of the higher symmetry of space group R-3m.", "No lower state came from starting with parallel or opposed spins."]}, "run_times": {"relaxation_and_ground_state": ["The learned potential PET-MAD, first guess at the structure, which DFT may not use (8 atoms): 13 s on 4 vCPUs (Intel Xeon).", "Our DFT code, r²SCAN single point, 5 runs (8 atoms): from 9 s (256 k-points, light settings) to 19 s (256 k-points, spin-polarised, light settings) on 4 vCPUs (AMD EPYC), summing to 71 s.", "Our DFT code, r²SCAN single point, 3 runs (16 atoms, 128 k-points, spin-polarised, light settings): 10 to 19 s each on 16 vCPUs (AMD EPYC), summing to 40 s.", "Our DFT code, r²SCAN relaxation, 2 runs (8 atoms, 7 steps): 13 s (288 k-points) and 24 s (720 k-points) on 16 vCPUs (AMD EPYC).", "Our DFT code, r²SCAN single point with band energies (8 atoms, 324 k-points, bands at 458 k-points): 15 s on 16 vCPUs (AMD EPYC).", "Our DFT code, r²SCAN single point with density of states (8 atoms, 144 k-points, 1,152-point k-mesh for the density of states): 8 s on 16 vCPUs (AMD EPYC).", "Our DFT code, r²SCAN+SOC single point with density of states (8 atoms, 144 k-points, 1,152-point k-mesh for the density of states): 38 s on 16 vCPUs (AMD EPYC).", "Together these used 42 vCPU-minutes."]}}